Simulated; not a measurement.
{"formula": "SrLa2Ag3", "space_group": "P4/mmm", "property": "electric field gradients and quadrupole couplings", "method": {"name": "r²SCAN", "program": "dft", "known_error": "In our tests on 74 crystals, 83 quadrupole couplings of various elements lay typically 10% from the measured ones, and within 25% four times in five, though small ones can be far off."}, "caution": "Some of these results are doubtful; see the notes after them.", "structure": {"cell": {"a": 3.838, "c": 11.587}, "sites": [["Sr", "1a", 0, 0, 0], ["La", "2g", 0, 0, 0.3348], ["Ag", "1d", 0.5, 0.5, 0.5], ["Ag", "2h", 0.5, 0.5, 0.1823]], "relaxed_in": "r²SCAN", "starting_structure": "a calculated one from the Alexandria database"}, "values": {"sites": null}, "ground_state": {"method": "r²SCAN", "program": "dft", "energy_above_hull_meV_per_atom": 19, "magnetic_order": "none"}, "notes_on_the_results": {"notes": ["The gradients are for atoms at rest. Vzz is the tensor's principal value of largest size, in 10²¹ V/m², and η its asymmetry. C_Q is the size of eQVzz/h, for ¹³⁹La, which has spin 7/2 and Q = +206 mb (Stone, IAEA, INDC(NDS)-0833, 2021). A site's number counts its element's sites in the structure's order. None is given as a value, since a gradient at La didn't settle.", "The gradient at La didn't settle, since its Vzz of about −0.03 changes by 0.06 on a coarser mesh of k-points.", "Vzz at other sites: Sr −1.46, Ag1 −2.08, Ag2 −0.27.", "At another element's site that isn't called unsure, a coarser mesh of k-points may change the gradient by up to a quarter, or by 0.04 × 10²¹ V/m² where it is small."]}, "run_times": {"this_property": ["r²SCAN single point with electric field gradients (6 atoms, 2,250 k-points): 11 s on 16 vCPUs (AMD EPYC).", "r²SCAN single point with electric field gradients (6 atoms, 1,152 k-points): 30 s on 4 vCPUs (AMD EPYC).", "Together these used 4.9 vCPU-minutes."]}}